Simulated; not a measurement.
{"formula": "CdTe", "space_group": "F-43m", "property": "vacancy", "of": {"defect": "Cd vacancy", "charge": 0}, "method": {"name": "r²SCAN+rVV10 supercell, relaxed in a fixed cell", "program": "dft", "known_error": "In 25 pure metals the vacancy's energy was 0.3 eV from the measured one on average and up to 1.1 eV off, and five vacancies other than O's in compounds with a gap were 0.2 to 1.1 eV too low; no alloy or metallic compound was checked, and of magnetic compounds only two oxides, whose O vacancies were 0.3 and 0.9 eV too high."}, "notes": ["It is in a supercell of 64 atoms that repeats every 13.0 Å.", "In the compound the chemical potential of Cd is at most its element's, and wherever it is lower, the vacancy costs less by as much.", "A hybrid might put the form with bonded anions lowest, since a functional without exact exchange favours holes that are spread out. HSE with 34.5% exact exchange and spin–orbit coupling puts the Te–Te pair of CdTe's Cd vacancy 0.52 eV under the tetrahedral form (Kavanagh et al., arXiv:2103.00984).", "This functional tends to spread holes that may really be localised, with a distortion and a deep level, and no starting structure was made to localise a single one.", "Only the neutral defect was calculated, though in a crystal with a gap a charged one may cost less.", "The values leave out spin–orbit coupling.", "The remaining notes are on the crystal's structure and ground state.", "Without spin–orbit coupling, a narrow gap in r²SCAN+rVV10 of a compound of Sb, Te, Hg or Tl can be too wide as well as too narrow.", "With spin–orbit coupling a gap in r²SCAN+rVV10 is usually too narrow, so it needn't be nearer the real one than the gap without."], "structure": {"cell": {"a": 6.52}, "sites": [["Cd", "4a", 0, 0, 0], ["Te", "4c", 0.25, 0.25, 0.25]], "relaxed_in": "r²SCAN+rVV10", "starting_structure": "a measured one from the Crystallography Open Database"}, "values": {"formation_energy_with_its_atom_put_in_its_element_eV": 2.77, "the_same_with_no_atom_moved_eV": 3.18, "element_as": "hcp Cd (space group P6_3/mmc)", "change_of_net_moment_muB": 0.0}, "ground_state": {"method": "r²SCAN+rVV10", "program": "dft", "energy_above_hull_meV_per_atom": 0, "magnetic_order": "none"}, "notes_on_the_results": {"notes": ["Relaxing moves the nearest atoms: 4 Te by 0.30 Å inwards.", "The crystal's gap in r²SCAN+rVV10 is 1.17 eV, and the vacancy leaves 2.0 holes in the valence band or near it. Electrons or holes crowd the band of so small a cell, and an estimate of that, 0.08 eV, has been taken off the energy.", "A learned potential (PET-OMat) gave DFT its first guess, and found no other low minimum by pushing the atoms around this vacancy. From the undistorted crystal, DFT reached the same energy. A further starting structure for DFT had a new bond between two of the vacancy's anions. That gave no clearly lower form. Also relaxed: the same site from a starting structure with bonded anions, 0.26 eV higher (its largest move is Te's 0.90 Å and its shortest new contact is Te–Te at 2.82 Å)."]}, "run_times": {"this_property": ["The learned potential PET-OMat, relaxations of a supercell with a vacancy (63 atoms, 1 defect position): 28 s on 16 vCPUs (Intel Xeon).", "r²SCAN+rVV10 relaxation in a fixed cell, 2 runs (63 atoms, 4 k-points): 31 s (4 steps) and 59 s (6 steps) on 16 vCPUs (AMD EPYC).", "r²SCAN+rVV10 relaxation in a fixed cell (63 atoms, 4 k-points, 5 steps): 4 s on one H100 GPU.", "r²SCAN+rVV10 relaxation in a fixed cell (64 atoms, 4 k-points, 4 steps): 78 s on 4 vCPUs (Intel Xeon 6975P-C).", "r²SCAN+rVV10 single point, 9 runs: from 2 s (2 atoms, 128 k-points) to 4.9 min (63 atoms, 4 k-points, spin-polarised) on 4 vCPUs (Intel Xeon), summing to 19 min.", "r²SCAN+rVV10 single point (63 atoms, 4 k-points, spin-polarised): 61 s on 16 vCPUs (Intel Xeon).", "Together these used 2.2 vCPU-hours and 4 s of an H100.", "Its runs, timed or not, include those on the perfect crystal, but not any shared ones behind its element's energy."]}}